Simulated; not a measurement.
{"formula": "Pm2Hf2O7", "space_group": "Fd-3m", "property": "band gap", "method": {"name": "HSE06, without phonons or spin–orbit coupling, but for the values that name the coupling", "program": "our DFT code", "known_error": "In our tests on crystals other than halides to which it gave 4 to 6 eV, HSE06 missed 14 measured band gaps by 0.4 eV on average, nearly always too narrow, and 28 edges of absorption by as much, either way."}, "notes": ["Real 4f levels can lie within the gap, and absorb light below it.", "The remaining notes are on the crystal's structure and ground state.", "Pm is calculated as trivalent, with its 4f electrons held in the core, so their moment and levels are left out. Its PAW file is pslibrary's, regenerated with an added f projector that was set by agreement with VASP.", "The ground state's values with spin–orbit coupling are our DFT code's without it, plus the changes that VASP finds in r²SCAN, since our DFT code can't add it with our PAW files that hold 4f electrons in the core."], "structure": {"origin_choice": 2, "cell": {"a": 10.624}, "sites": [["Pm", "16c", 0, 0, 0], ["Hf", "16d", 0.5, 0.5, 0.5], ["O", "8a", 0.125, 0.125, 0.125], ["O", "48f", 0.4162, 0.125, 0.125]], "relaxed_in": "r²SCAN", "starting_structure": "a calculated one from the Alexandria database"}, "values": {"band_gap_eV": 5.37, "gap_type": "direct", "valence_top_at": "Γ", "conduction_bottom_at": "Γ", "least_direct_gap_eV": 5.37, "band_gap_with_spin_orbit_eV": 5.28, "least_direct_gap_with_spin_orbit_eV": 5.28}, "ground_state": {"method": "r²SCAN", "program": "our DFT code", "energy_above_hull_meV_per_atom": 0, "band_gap_eV": 4.33, "band_gap_with_spin_orbit_eV": 4.24, "magnetic_order_without_4f_moments": "none"}, "notes_on_the_results": {"notes": ["The gap with spin–orbit coupling is HSE06's, less the 0.09 eV that the coupling takes from the gap in VASP's r²SCAN on this structure. That is only an estimate. The least direct gap with it is estimated in the same way. The coupling can't be added in our DFT code, since our PAW files with 4f electrons in the core are only scalar-relativistic."]}, "run_times": {"this_property": ["Our DFT code, HSE06 single point with band energies (22 atoms, 16 k-points, bands at 2 k-points): 50 s on 16 vCPUs (Intel Xeon)."]}}